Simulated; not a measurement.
{"formula": "ThH2Po", "space_group": "Pmmn", "property": "Bader charges", "method": {"name": "r²SCAN, with Bader's analysis of the density", "program": "our DFT code", "known_error": "In our tests on over 100 crystals, our DFT code's and VASP's mean charges of an element differed by 0.01 e in the median, and by about 0.3 e at most, in perchlorates, where our DFT code's match a calculation with all the electrons."}, "notes": ["A Bader charge is not an oxidation state: in a salt it's usually smaller, and in an alloy it also counts how the atoms share the space.", "Our own script averages the atoms' charges, and gives any maximum of the density on a bond between two like atoms of a non-metal or metalloid to those atoms.", "The values leave out spin–orbit coupling.", "The remaining notes are on the crystal's structure and ground state.", "Nearly all the compounds of Po from which the hull is built are copies of like elements' compounds, so a missing competing phase is likelier than usual.", "The ground state's two gaps alone don't show whether spin–orbit coupling has inverted the bands.", "Without spin–orbit coupling, the gap in r²SCAN of a compound of Pb, Bi or Po can be far wider than the real one, as it is in PbTe and Bi₂Te₃.", "With spin–orbit coupling a gap in r²SCAN is usually too narrow, unless the bands are inverted, so it needn't be nearer the real one than the gap without."], "structure": {"origin_choice": 2, "cell": {"a": 4.036, "b": 6.242, "c": 5.592}, "sites": [["Th", "2a", 0.25, 0.25, 0.1254], ["H", "4e", 0.25, 0.5602, 0.8977], ["Po", "2b", 0.25, 0.75, 0.3807]], "relaxed_in": "r²SCAN", "starting_structure": "a guess, made by putting other elements into another crystal's structure, with its cell estimated from like compounds, by learned potentials and a fit to DFT's volumes"}, "values": {"mean_charges_e": {"Th": 2.1, "H": -0.62, "Po": -0.86}, "mean_basin_volumes_Å3": {"Th": 21.2, "H": 6.9, "Po": 35.5}}, "ground_state": {"method": "r²SCAN", "program": "our DFT code", "energy_above_hull_meV_per_atom": 0, "magnetic_order": "none"}, "run_times": {"this_property": ["Our DFT code, r²SCAN single point with Bader charges (8 atoms, 280 k-points): 24 s on 4 vCPUs (Intel Xeon)."]}}